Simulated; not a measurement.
{"formula": "KGaSnSe4", "space_group": "I222", "property": "relaxed structure and ground state", "method": {"name": "PBE", "program": "VASP 6.6.1", "in_general": "The crystal is relaxed with density functional theory in VASP, a plane-wave PAW code, using PBE, a GGA functional, with spin. DFT starts from a learned potential's guess (PET-MAD or PET-OMat) where that lies near the starting structure, and from the starting structure too where the guess goes far. A few collinear magnetic orders are tried wherever a moment survives, and the relaxation keeps the starting symmetry unless such an order lowers it. All this is at 0 K, for perfectly ordered crystals, without zero-point energy, spin–orbit coupling, a Hubbard U or long-range dispersion forces. VASP gives the energies, forces and stresses, and our own optimiser moves the atoms and the cell, with the stress corrected for the finite cutoff.", "caveats": ["The real crystal is tetragonal, of the TlSe type, with Ga and Sn mixed on one site and half its K sites empty. This is an ordered model of it, in I222."]}, "values": {"volume_Å3_per_atom": 33.88, "density_g_per_cm3": 3.8, "formation_energy_eV_per_atom": -0.714, "band_gap_eV": 1.7, "least_direct_gap_eV": 1.7, "magnetic_order": "none"}, "structure": {"cell": {"a": 6.532, "b": 8.542, "c": 8.501}, "sites": [["K", "2a", 0, 0, 0], ["Ga", "2c", 0, 0, 0.5], ["Sn", "2d", 0, 0.5, 0], ["Se", "8k", 0.2375, 0.1606, 0.6566]], "relaxed_in": "PBE", "starting_structure": "a guess, made by ordering the partly filled sites of an entry of the Crystallography Open Database", "before_relaxation": {"space_group": "I222", "cell": {"a": 6.403, "b": 8.186, "c": 8.186}, "sites": [["K", "2a", 0, 0, 0], ["Ga", "2c", 0, 0, 0.5], ["Sn", "2d", 0, 0.5, 0], ["Se", "8k", 0.235, 0.1625, 0.6625]]}}, "notes_on_the_results": {"notes": ["Relaxed KGaSnSe₄: space group I222, 7 atoms in the primitive cell, 33.88 Å³ per atom, 3.80 g/cm³", "Neighbours: K has 8 Se (4 at 3.58 and 4 at 3.62 Å). Ga has 4 Se at 2.46 Å [GaSe₄ tetrahedron, angles 102 to 115°]. Sn has 4 Se at 2.57 Å [SnSe₄ tetrahedron, angles 96 to 118°]. Se has 1 Ga at 2.46 Å, 1 Sn at 2.57 Å (Ga–Se–Sn 81°) and 2 K at 3.58 and 3.62 Å. The shortest Ga–Sn distance is 3.27 Å.", "Formation energy: −0.714 eV per atom, from bcc K (space group Im-3m), α-Ga (space group Cmce), grey Sn (space group Fd-3m) and trigonal Se (space group P3_121).", "Magnetism: no moments survive from a start with parallel spins.", "Band gap (PBE): 1.70 eV, direct, at the zone-boundary point k = (0, 1, 0). Here k is in the reciprocal axes of the conventional cell."]}, "run_times": {"this_calculation": ["The learned potential PET-MAD, first guess at the structure, which DFT may not use (7 atoms): 12 s on 4 vCPUs (AMD EPYC).", "VASP, PBE single point, 2 runs (7 atoms): 22 s (3×3×3 k-mesh, spin-polarised, light settings) and 34 s (96 k-points) on 16 vCPUs.", "The learned potential PET-OMat, finite-difference Hessian to precondition DFT's relaxation (7 atoms): 11 s on 4 vCPUs (AMD EPYC).", "VASP, PBE relaxation (7 atoms, 3×3×3 k-mesh, 4 steps): 58 s on 16 vCPUs (AMD EPYC).", "VASP, PBE single point with band energies (7 atoms, 45 k-points, bands at 55 k-points): 48 s on 16 vCPUs (AMD EPYC).", "Together these used 45 vCPU-minutes."]}}